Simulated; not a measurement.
{"formula": "Ca(H2PO2)2", "space_group": "C2/c", "property": "lattice thermal conductivity", "of": {"temperature_K": 600}, "method": {"name": "the phonons' Boltzmann equation by relaxation times, with three-phonon and isotope scattering, and wave-like tunnelling between branches, on forces from r²SCAN+rVV10", "program": "The DFT code and phono3py 4.13, with our own scripts for the force constants", "known_error": "In our tests near 300 K, some in PBEsol, crystals that were too anharmonic for this method or had imaginary modes came out at 0.3 to 4 times the measured value."}, "notes": ["The crystal is taken as perfectly ordered, and any mixing of its elements on one kind of site, as in a solid solution, would usually lower the conductivity, and greatly if their masses differ widely.", "Hydrogen's zero-point motion is large, and its effect on the force constants is left out. An element's sites are numbered in the order in which the structure lists them.", "Wavevectors q are in the reciprocal axes of the conventional cell.", "The remaining notes are on the crystal's structure and ground state.", "The gap in r²SCAN+rVV10 is typically 20 to 30% too narrow, by our tests."], "caution": "Some of these results are doubtful; see the notes after them.", "structure": {"cell": {"a": 14.968, "b": 5.665, "c": 6.483, "beta": 102.4}, "sites": [["Ca", "4e", 0, 0.1712, 0.25], ["H", "8f", 0.1735, 0.2211, 0.9357], ["H", "8f", 0.2239, 0.3104, 0.6473], ["P", "8f", 0.1439, 0.3113, 0.7296], ["O", "8f", 0.0768, 0.1326, 0.6075], ["O", "8f", 0.1114, 0.439, 0.2406]], "relaxed_in": "r²SCAN+rVV10", "starting_structure": "a calculated one from the Materials Project"}, "values": {"conductivity_W_per_m_K": null}, "ground_state": {"method": "r²SCAN+rVV10", "program": "dft", "energy_above_hull_meV_per_atom": 52, "magnetic_order": "none"}, "notes_on_the_results": {"notes": ["The conductivity isn't settled, since the fitted force constants give imaginary phonons, among them one of 11i cm⁻¹ at q = (1/2, 1/2, 0) (in the Brillouin zone of C2/c), with 44% of its kinetic energy on O (26% on O1 and 18% on O2), 30% on Ca and 22% on P, so the crystal may be unstable at 0 K in this method, though the error from the fit or the k-points can be as large in a soft mode.", "With the imaginary modes simply left out, phono3py gives 0.96 W/(m K) at 600 K, as a mean over directions, with principal values from 0.73 to 1.1. That is by relaxation times and tunnelling, and without four-phonon scattering. It may be far off, and counts as no value. In our test in DFT, five real crystals with modes of up to 110i cm⁻¹ came out at 0.3 to 1.9 times their measured conductivities.", "In its harmonic spectrum, by frozen waves, a mode at Γ or on the zone's boundary is too soft, beside the calculation's noise, to be sure of its frequency or that it's real."]}, "run_times": {"this_property": ["Drawing of randomly displaced supercells: 3 s on 4 vCPUs (AMD EPYC).", "r²SCAN+rVV10 single point, 74 runs: from 6 s (66 atoms, 4 k-points) to 19 s (110 atoms, 6 k-points) on 16 vCPUs, summing to 13 min.", "r²SCAN DFPT permittivity and Born charges with their ground state (22 atoms, 48 k-points, further k-points of its own for the field's response): 11 s on 16 vCPUs (AMD EPYC).", "phono3py, harmonic phonons, after a fit of force constants to given forces (22 atoms, 294 q-points): 1.9 min on 16 vCPUs (AMD EPYC).", "phono3py, phonon Boltzmann transport by relaxation times with three-phonon scattering, after a fit of force constants to given forces (22 atoms, 294 q-points): 5.0 min on 16 vCPUs (AMD EPYC).", "Together these used 5.4 vCPU-hours."]}}